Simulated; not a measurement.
{"formula": "Ag2SnF6", "space_group": "P4_2/mnm", "property": "lattice thermal conductivity", "of": {"temperature_K": 300}, "method": {"name": "harmonic phonons by finite displacements in r²SCAN", "program": "Our DFT code for the forces and phonopy 4.13 for the interpolation, with our own scripts for the force constants and sums", "known_error": "In our tests of r²SCAN, 11 of 136 crystals with a measured structure had an imaginary mode, and in 7 crystals whose lowest mode was at 20i to 73i cm⁻¹, VASP's lay within 9 cm⁻¹ of it."}, "notes": ["The values leave out spin–orbit coupling.", "The remaining notes are on the crystal's structure and ground state.", "r²SCAN puts Cu's and Ag's filled d levels too high, so such a compound's gap is typically 1 to 2 eV too narrow, and can close."], "caution": "Some of these results are doubtful; see the notes after them.", "structure": {"cell": {"a": 5.289, "c": 10.532}, "sites": [["Ag", "4e", 0, 0, 0.3382], ["Sn", "2a", 0, 0, 0], ["F", "4f", 0.2639, 0.2639, 0], ["F", "8j", 0.3186, 0.3186, 0.3628]], "relaxed_in": "r²SCAN", "starting_structure": "a calculated one from the Alexandria database"}, "values": {"conductivity_W_per_m_K": null}, "ground_state": {"method": "r²SCAN", "program": "our DFT code", "energy_above_hull_meV_per_atom": 9, "magnetic_order": "none"}, "notes_on_the_results": {"notes": ["No conductivity was calculated, since the Boltzmann equation needs every phonon to be real.", "There are imaginary modes at 3 of the 6 wavevectors that were calculated. The lowest calculated mode is 32i cm⁻¹ at Γ. It has 100% of its kinetic energy on F, and moves the atoms mostly perpendicular to c. F moves furthest. So the crystal would distort at 0 K, unless zero-point motion prevents it. Heat can make such a structure stable, which harmonic phonons can't show.", "The remaining notes are on the crystal's structure and ground state.", "The crystal lies 9 meV per atom above another structure of this formula, one from our own calculations in space group C2/m."]}, "run_times": {"this_property": ["Our DFT code, r²SCAN single point (18 atoms, 128 k-points): 22 s on 4 vCPUs (AMD EPYC).", "Our DFT code, r²SCAN single point, 41 runs: from 13 s (18 atoms, 128 k-points) to 54 s (36 atoms, 64 k-points) on 16 vCPUs (AMD EPYC), summing to 25 min.", "Our DFT code, r²SCAN DFPT permittivity and Born charges with their ground state (18 atoms, 75 k-points, further k-points of its own for the field's response): 24 s on 16 vCPUs (AMD EPYC).", "phonopy, phonon spectrum and thermal properties from given force constants (18 atoms): 5 s on 4 vCPUs (Intel Xeon).", "phonopy, phonon density of states from given force constants (18 atoms): 2 s on 4 vCPUs (Intel Xeon).", "Together these used 6.8 vCPU-hours."]}}